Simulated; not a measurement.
{"property": "core-level binding energies and their shifts (XPS)", "surface": "bare C54-TiSi₂(001)", "species": "CHF3 (trifluoromethane), adsorbed whole. 1 of its F is bonded to 1 Ti of the surface.", "structure_from": "r²SCAN+rVV10 in our DFT code relaxed it, after a search with a learned potential. It's the lowest structure found in which the adsorbate stays whole, and its reactions, which may lead lower, weren't searched for. In that functional it lies at -0.50 eV from the clean slab and the free adsorbate.", "series": ["Core levels after adsorption of the fluoromethanes on bare C54-TiSi₂(001), changing the number of F", "Core levels after adsorption of compounds of C on bare C54-TiSi₂(001), changing the ligands", "Core levels after adsorption of CHF3 on bare silicides and aluminides, changing the compound"], "slab": "The slab was cut from the bulk crystal, with 4 atomic layers. The lowest 2 are held at the bulk's places. Here its cell has 32 Ti, 64 Si, C, H and 3 F in all, on 1.57 nm², which makes 0.64 of the added species per nm². This four-layer slab takes a slight (2×1) distortion, which is calculated and not a measured one. The clean face is metastable, as a rearranged form of a slab of 96 atoms lies about 1.1 eV lower in r²SCAN+rVV10.", "definition": "A binding energy is the energy that takes one electron out of that atom's core shell, with the other electrons relaxed and the nuclei held, as in the main line of an X-ray photoelectron spectrum (XPS). It counts from the Fermi level. For a shift from a gas, the clean face's work function is added. A shift is this line less the other, so that a positive one is a higher binding energy. Its initial-state part is the change in the depth of the shell's Kohn–Sham level without a hole, and its final-state part is the rest, which is negative where the hole is better screened. Satellites, multiplets and vibrations are left out.", "method": "Plane-wave PAW DFT in VASP 6.6.1, in r²SCAN, RPBE and PBEsol, all on that one structure, with a cutoff of 450 eV, real-space projectors, Gaussian smearing of 0.15 eV, a Γ-centred 3×3 mesh, and the Coulomb kernel cut off across the vacuum. The PAW files are Ti_sv, Si_GW, C, H and F. Each energy is the difference of two self-consistent total energies, with and without the hole (ΔSCF). The hole is spherical and has no spin, and the rest of the core is frozen. The runs have no spin. The electron goes to the Fermi level. Our own classical correction, for a charge and its mirror image with the calculated dipole, takes out the repulsion of the hole's periodic images. Charges are Bader's, from critic2, and count the hole's own. They're only a rough guide to a shift, since a hole makes its atom's basin swell, and the border between two atoms of one element moves easily. So a species' gain of Bader electrons overstates what the hole draws from the slab, most of all where its atom is bonded to the surface. A bond here is a distance within about 0.4 Å of the sum of two covalent radii.", "scale": "The calculation gives only differences, so each functional is made to match one measured line of each element, which no shift depends on: F 1s at 694.31 eV in HF gas (as given by Beach, 1985); C 1s at 290.84 eV in CH4 gas (as given by Wang and Chong, 2025); Ti 2p3/2 at 453.8 eV from the Fermi level in titanium (as given by the X-Ray Data Booklet); Si 2p3/2 at 107.1 eV in SiH4 gas (our estimate from the 107.3 eV that Ozaki et al., 2016 give for Si 2p, which we take for the doublet's centre).", "known_errors": "Our lab check was on faces of metals, clean and with atoms or small molecules. r²SCAN missed 19 measured shifts of the substrate's own top atoms by 0.07 eV on average, or 20% of their mean size (RPBE by 0.06 eV and PBEsol by 0.06 eV), and by 0.1 at most, and had the right sign in 15 of the 15 of 0.2 eV or more. It missed 34 binding energies by 0.20 eV on average, or 0.05% (RPBE by 0.26 eV and PBEsol by 0.27 eV), and by 0.7 at most. In a change of those from one species or surface to another it missed by 0.29 eV, or 23% of the changes' mean size. That met our own marks. It had no case like this one, with such a species on this sort of substrate, so these values' errors may be larger. The scale of Ti is set in a metallic crystal, and carries over to other materials less well. On such scales r²SCAN's binding energies of gases were off from measurements by -0.1 to +0.1 eV for Sn, -1.2 to -0.3 eV for Ti, -1.1 to -0.3 eV for Cr, +0.3 to +0.4 eV for Fe and +0.2 to +0.9 eV for Co (at most 0.3%), and no other element was tested. A distance between such a line and another element's has that error too, and shifts between like compounds should be surer. On the molecules by which we chose the PAW files, r²SCAN's shifts differed on average from those of all-electron PySCF, whose whole core relaxes, by 0.03 eV for F (3%; 8 molecules; 0.01 eV in the final-state part alone), 0.05 eV for C (1%; 10 molecules; 0.03 eV in the final-state part alone), 0.09 eV for Ti (3%; 3 molecules; 0.10 eV in the final-state part alone) and 0.18 eV for Si (7%; 6 molecules; 0.11 eV in the final-state part alone). In tests on Al, Cu or Ru, a line moved by 0.02 eV on average and 0.07 at most with the holes twice as far apart, at the same coverage (6 holes, in PBEsol); by 0.01 eV on average and 0.02 at most with a finer k-mesh (6 holes, in PBEsol); by 0.04 eV on average and 0.14 at most with a cutoff of 600 eV and exact projectors (6 holes, in r²SCAN). At the top of a tall species the holes' distance moved one by 0.11 eV. No thicker slab of a metal was tested. No shift of a surface species from a free molecule was checked against measurements, and such a one also has the error of the face's vacuum level. The lines are for this coverage, and include the field of the species in the other cells. In three PBEsol tests outside metals, a quarter of the coverage moved a line by 0.14 to 0.37 eV, or 14 to 27% of the species' change to the vacuum level. A line also depends on its structure: bonds 0.02 Å shorter moved one molecule's Hf 4f by 0.22 eV.", "substrate": {"about": "Its own lines are of a hole in a supercell of 108 atoms of the bulk crystal, at the slab's calculated lattice. The scales' crystals have lattices of their own, so even a pure metal's line can differ a little from the one that sets its scale.", "binding_energy_eV": {"Ti 2p3/2": {"r²SCAN": 453.35, "RPBE": 453.39, "PBEsol": 453.36}, "Si 2p3/2": {"r²SCAN": 98.97, "RPBE": 99.08, "PBEsol": 99.16}}, "clean_face's_work_function_eV": {"r²SCAN": 3.76, "RPBE": 3.66, "PBEsol": 3.84}, "work_function_with_the_species_in_r²SCAN_eV": 3.69}, "lines": [{"line": "F 1s", "atom": "F1", "which_is": "F in CHF3, bonded to C, and to Ti of the surface", "atoms_like_it_with_itself": 1, "bond_lengths_ang": {"C": [1.39], "surface Ti": [2.28]}, "height_over_the_clean_face's_outermost_heavy_atom_ang": 2.3, "binding_energy_eV": {"r²SCAN": 688.87, "RPBE": 688.61, "PBEsol": 688.65}, "shifts": [{"from": "free CHF3's F bonded to C", "eV": {"r²SCAN": -1.92, "RPBE": -2.12, "PBEsol": -2.05}, "initial-state_part_in_r²SCAN_eV": 1.02, "final-state_part_in_r²SCAN_eV": -2.94}], "in_r²SCAN": {"bader_charge_without_and_with_the_hole_e": [-0.7, -0.01], "species'_gain_of_bader_electrons_with_the_hole": 0.36, "correction_for_the_hole's_images_already_included_eV": -0.03}}, {"line": "C 1s", "atom": "C2", "which_is": "C in CHF3, bonded to H and 3 F", "atoms_like_it_with_itself": 1, "bond_lengths_ang": {"H": [1.09], "F": [1.32, 1.32, 1.39]}, "height_over_the_clean_face's_outermost_heavy_atom_ang": 3.2, "binding_energy_eV": {"r²SCAN": 292.72, "RPBE": 292.32, "PBEsol": 292.29}, "shifts": [{"from": "free CHF3's C bonded to H and 3 F", "eV": {"r²SCAN": -2.6, "RPBE": -2.74, "PBEsol": -2.72}, "initial-state_part_in_r²SCAN_eV": 0.56, "final-state_part_in_r²SCAN_eV": -3.16}], "in_r²SCAN": {"bader_charge_without_and_with_the_hole_e": [1.79, 0.76], "species'_gain_of_bader_electrons_with_the_hole": 0.65, "correction_for_the_hole's_images_already_included_eV": -0.03}}, {"line": "F 1s", "atom": "F3", "which_is": "F in CHF3, bonded to C", "atoms_like_it_with_itself": 2, "bond_lengths_ang": {"C": [1.32]}, "height_over_the_clean_face's_outermost_heavy_atom_ang": 4.1, "binding_energy_eV": {"r²SCAN": 689.58, "RPBE": 689.38, "PBEsol": 689.36}, "shifts": [{"from": "free CHF3's F bonded to C", "eV": {"r²SCAN": -1.22, "RPBE": -1.36, "PBEsol": -1.34}, "initial-state_part_in_r²SCAN_eV": 0.68, "final-state_part_in_r²SCAN_eV": -1.9}], "in_r²SCAN": {"bader_charge_without_and_with_the_hole_e": [-0.67, 0.02], "species'_gain_of_bader_electrons_with_the_hole": 0.36, "correction_for_the_hole's_images_already_included_eV": -0.12}}, {"line": "Ti 2p3/2", "atom": "Ti4", "which_is": "surface Ti bonded to 8 Si, and to F of the species", "atoms_like_it_with_itself": 1, "bond_lengths_ang": {"Si": "2.54 to 2.90", "species F": [2.28]}, "height_over_the_clean_face's_outermost_heavy_atom_ang": 0.0, "binding_energy_eV": {"r²SCAN": 453.91, "RPBE": 453.91, "PBEsol": 453.88}, "shifts": [{"from": "the substrate's own line", "eV": {"r²SCAN": 0.56, "RPBE": 0.51, "PBEsol": 0.52}, "initial-state_part_in_r²SCAN_eV": 0.94, "final-state_part_in_r²SCAN_eV": -0.38}], "in_r²SCAN": {"bader_charge_without_and_with_the_hole_e": [1.28, 0.88], "correction_for_the_hole's_images_already_included_eV": 0.0}}], "agreement_of_the_functionals": {"shifts_whose_sign_they_agree_on": 4, "shifts_whose_sign_they_disagree_on": 0, "their_mean_span": "0.13 eV, or 8% of the shifts' mean size"}, "clean_face's_top_atoms'_binding_energies_in_r²SCAN_eV": ["Ti bonded to 8 Si, 0.1 Å deep: 453.74", "Ti bonded to 10 Si, 2.2 Å deep: 453.35", "Ti bonded to 10 Si, 2.1 Å deep: 453.68"], "structure": {"about": "In Å, with z along the outward normal. The atoms with lines are numbered, and the rest of the species and the slab's nearest atoms follow.", "cell_ang": [[12.547, 0.0, 0.0], [-1.763, 12.492, 0.0], [0.0, 0.0, 21.0]], "atoms": ["F1 0.00 0.00 0.00", "C2 0.25 0.99 0.94", "F3 1.05 0.45 1.85", "Ti4 0.19 0.07 -2.28", "H 0.71 1.84 0.43", "F -0.91 1.29 1.50", "Si -0.23 1.37 -4.41", "Si 0.70 -1.24 -4.46", "Si 1.04 -2.38 -2.34", "Si 2.11 1.99 -2.26", "Si 2.96 -0.38 -2.28", "Si -2.54 0.77 -2.35", "Si -0.69 2.77 -2.25", "Si -1.48 -2.30 -2.35", "Ti -1.99 -0.76 -4.38", "Ti 2.50 0.80 -4.48"]}, "run_times": ["the ground state of a slab in VASP, in PBEsol and then RPBE and then r²SCAN (101 atoms): 3,066 s on 16 vCPUs (AMD EPYC).", "a core hole of a slab in VASP, in PBEsol and then RPBE and then r²SCAN, 4 runs (101 atoms): 2,738 to 5,798 s each on 16 vCPUs (AMD EPYC, Intel Xeon)."]}